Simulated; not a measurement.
{"what": "The passage of one H₂S molecule from the gas through monolayer h-BN with a six-atom hole (one ring) whose 6 rim atoms each carry one H.", "series": ["Gases through monolayer h-BN with a six-atom hole (one ring) whose 6 rim atoms each carry one H (the gas changes)", "H₂S through openings in monolayer h-BN (the opening changes)", "H₂S through sheets with a six-atom hole (one ring) whose 6 rim atoms each carry one H (the sheet changes)"], "method": "Plane-wave PAW DFT in VASP 6.6.1, with Gaussian smearing of 0.01 eV, and a correction of the energy for the cell's dipole. Structures, and every value that names no other method, are from r²SCAN+rVV10 on Γ alone, at its own lattice constant. Structures, paths and vibrations are on quicker settings (450 eV, coarser grids and softer datasets), and the values under energies are single points at 500 eV. At each minimum and top the next lower total moment was tried too. So was the next higher, if the free guest and the empty sheet have that much, if moments were opposed, or if the gap for turning a spin was under 1.2 eV. Where a low-lying state had two or more unpaired electrons on separate atoms, one start with those opposed was tried as well. The values of HSE06+D3(BJ), rev-vdW-DF2, RPBE+D3(0) are single points at those structures, from r²SCAN+rVV10's lowest spin state and any of another total within 0.4 eV, and not their own minima or saddles. D3 is added by the library dftd3, with no three-body term. The periodic cell is neutral, with one guest, and the sheet free-standing, with no substrate or field. Spin is collinear, with no spin–orbit coupling. Energies are static, with no zero-point or thermal terms, except where they say so.", "search": "The learned potential PET-MAD-S 1.6 proposed the structures. It relaxed the gas from 36 random places and turns within the sheet, each at a fixed height and within 3.1 Å of the defect's middle, and from ten above it. From 4 of the lowest of those in which the gas and the sheet stayed whole, it pulled the gas out to both sides, which gave 4 whole ways through. r²SCAN+rVV10 followed the lowest 2 unlike ones from end to end, by our own optimiser: each image was relaxed across the path, with a spring to its proposed place, and the saddles of any highest humps were then converged with no spring. A saddle's order was tested only in the gas's own vibrations. Minima were relaxed in r²SCAN+rVV10 with every atom free and the cell fixed. No way was tried on which the gas comes out in pieces or changes atoms with the sheet, and reactions weren't searched for, so a lower route or minimum may exist.", "lab_check": "This kind missed four of its five marks against measurements, in r²SCAN+rVV10, one of them only for want of two rates. The barriers out of bilayer silica's cage for Ar, Kr and Xe are 1% under, 11% over and 22% over those that we infer from release temperatures on Ru (Zhong et al., Adv. Funct. Mater. 29, 1806583), so their rise from Ar to Xe is 57% too steep. Ten wells on graphene are 19% deeper in all than values scaled from graphite's, and neon's twice as deep. Three wells' heights are within 4%. Of twelve measured limits on rates through perfect sheets, ten are met, and for two we have no rate. We found no measured barrier for a known vacancy, boundary or hole, so those are unchecked.", "known_errors": "The search can miss a lower path or minimum. Eight random cases were searched again, harder and from another seed: seven gave the same within 2 meV, and one a top 16% higher. In cells 1.8 times as large, three cases on graphene and h-BN had tops and wells within 7%. The other functionals are at the main one's lattice constant, so part of their spread is strain. In graphene and h-BN, RPBE gains about 0.8 eV for each Å by which the sheet's bonds lengthen in all, which can be most of a low barrier, and rev-vdW-DF2 a third of that. On the chalcogenides that turns the relaxations' noise into up to 0.01 eV, or all of helium's well. ", "definitions": "Energies count from the free, relaxed gas and the empty sheet, unless they say otherwise. The path runs from above the sheet to below it. A height is that of the gas's centre of mass over the sheet's middle plane, as that lies about the opening. A well is a minimum in which the gas is whole, and none of its atoms lies within 1.2 times their covalent radii's sum of one of the sheet's. A minimum that fails that test counts as bonded, but for a noble gas's. The energy that is simply called the well's is that of the lowest before the path's first hump, or where the faces are alike, of any deeper one after its last, whose mirror image would come first. One within the opening is any between the first and last humps, and can lie outside the sheet. The contacts are the shortest, and the tightest for the atoms' covalent radii, and needn't be whole shells. An element's widening is the mean move, away from the gas and within the sheet's plane, of its atom that is nearest to the gas and any up to 0.3 Å further. A tilt is the angle of the line from its S to the mean of its H from the upward normal.", "empty_sheet": {"cell": "B33N33H6", "lattice_constant_A": 2.498, "faces_are_alike": true, "widest_straight_channel_radius_to_the_nuclei_A": 1.72, "buckling_A": 0.01, "cell_moment_muB": 0, "gap_between_the_cells_levels_at_Γ_eV": {"r²SCAN+rVV10": 4.93, "HSE06+D3(BJ)": 5.62}, "about": "It was relaxed from the lowest form that an earlier search, in our DFT code, had found from starts near the plain cut. One whose atoms have hopped to other sites could be lower.", "largest_move_as_the_opening_relaxed_A": 0.17}, "free_gas": {"bonds_A": ["S–H 1.340", "S–H 1.340"], "moment_muB": 0}, "energies": {"top_over_the_free_gas_eV": {"r²SCAN+rVV10": 2.06, "HSE06+D3(BJ)": 2.16, "rev-vdW-DF2": 1.9, "RPBE+D3(0)": 1.76}, "well_over_the_free_gas_eV": {"r²SCAN+rVV10": -0.219, "HSE06+D3(BJ)": -0.214, "rev-vdW-DF2": -0.2, "RPBE+D3(0)": -0.231}, "top_over_the_well_eV": {"r²SCAN+rVV10": 2.28, "HSE06+D3(BJ)": 2.37, "rev-vdW-DF2": 2.1, "RPBE+D3(0)": 1.99}}, "agreement": {"top_over_the_free_gas": "The 4 functionals span 0.40 eV (19% of r²SCAN+rVV10's value), and agree on the sign.", "well_over_the_free_gas": "The 4 functionals span 0.031 eV (14% of r²SCAN+rVV10's value), and agree on the sign.", "note": "At the top the sheet's bonds are 0.62 Å longer in all than when it is empty. By a fit across our cases, that alone lowers RPBE+D3(0)'s value by about 0.5 eV, as the sheet isn't at its own lattice constant, so the spread here isn't that of the fully relaxed methods."}, "the_gas's_vibrations_per_cm": {"about": "Harmonic, with the sheet held still, and negative where imaginary. Those under about 100 are within the noise.", "free": [1201, 2704, 2717], "at_the_top": [141, 220, 315, 401, 556, 1198, 2645, 2697], "along_the_path": -33}, "what_zero_point_energy_would_add_to_the_top_eV": 0.096, "rates": {"about": "Passages a second through one opening, from the gas at 1 bar, by harmonic transition-state theory with no tunnelling: the prefactor times exp(−top/kT). The prefactor has the ideal gas's free energy, and its vibrations and zero-point energy, free and at the top, with the sheet held still and soft or imaginary modes taken as at least 50 cm⁻¹. It counts one saddle, however many alike there are, and assumes that the opening is empty, so it's rough, by a factor of ten or more. A method whose rate would exceed that at which the gas arrives at the channel is left out.", "at_25_C": {"the_gas's_entropy_J_per_mol_K": 206, "log10_of_arrivals_per_s": 8.4, "log10_of_the_prefactor_per_s": 2.9, "log10_of_the_rate_per_s": {"r²SCAN+rVV10": -32.0, "HSE06+D3(BJ)": -33.6, "rev-vdW-DF2": -29.2, "RPBE+D3(0)": -26.9}, "spread_in_decades": 6.8}, "at_400_C": {"the_gas's_entropy_J_per_mol_K": 235, "log10_of_arrivals_per_s": 8.2, "log10_of_the_prefactor_per_s": 3.7, "log10_of_the_rate_per_s": {"r²SCAN+rVV10": -11.7, "HSE06+D3(BJ)": -12.4, "rev-vdW-DF2": -10.5, "RPBE+D3(0)": -9.4}, "spread_in_decades": 3.0}}, "well_before_the_top": {"height_A": 2.69, "from_the_axis_A": 0.39, "tilt_degrees": 124, "own_bonds_A": ["S–H 1.343", "S–H 1.342"], "closest_contacts_A": ["H to N 2.73", "H to H 2.41", "H to N 2.85", "H to H 2.48", "H to B 3.13", "S to H 3.34"], "bader_charge_e": 0.01, "largest_move_of_a_sheet_atom_A": 0.36, "cell_moment_muB": 0, "gap_between_the_cells_levels_at_Γ_eV": {"r²SCAN+rVV10": 4.94, "HSE06+D3(BJ)": 5.64}}, "top_of_the_path": {"height_A": -0.33, "from_the_axis_A": 0.43, "tilt_degrees": 61, "own_bonds_A": ["S–H 1.344", "S–H 1.337"], "closest_contacts_A": ["H to H 1.81", "H to H 1.82", "H to H 1.89", "S to B 2.63", "S to H 2.18", "S to H 2.37", "S to H 2.40", "S to H 2.41", "S to H 2.45"], "bader_charge_e": 0.04, "widening_A": {"H": 0.12, "B": 0.06}, "largest_move_of_a_sheet_atom_A": 1.89, "cell_moment_muB": 0, "gap_between_the_cells_levels_at_Γ_eV": {"r²SCAN+rVV10": 4.74, "HSE06+D3(BJ)": 5.52}, "energy_of_deforming_the_sheet_alone_eV": 1.43}, "path": {"about": "In r²SCAN+rVV10 on the quicker settings, with the smearing's entropy. Here energies count from the first image, in which the gas is already near the sheet, at about -0.11 eV from the free gas. The images include the saddles that were climbed. The others are only roughly relaxed, on springs, and can lie a few per cent over those. Of two humps that mirror each other only one was climbed.", "images_height_A": [3.76, 3.22, 2.66, 2.6, 2.68, 2.39, 1.88, 1.36, 0.89, 0.4, -0.33, -0.92, -1.25, -1.67, -2.18, -2.45, -2.71, -3.22, -3.74], "images_eV": [0.0, -0.06, -0.11, -0.09, -0.07, -0.02, 0.15, 0.56, 1.15, 1.72, 2.13, 1.74, 1.08, 0.33, 0.03, -0.07, -0.1, -0.06, 0.0], "images_tilt_degrees": [93, 91, 95, 90, 96, 113, 111, 104, 94, 83, 61, 36, 45, 42, 42, 60, 82, 89, 91], "saddles": [{"height_A": -0.33, "eV": 2.13}], "other_paths_tops_eV": [2.15]}, "structures": {"about": "Cartesian positions in Å, from r²SCAN+rVV10, of the guest and then of 24 of the sheet's atoms about its way.", "cell": [[14.99, 0.0, 0.0], [-7.495, 12.982, 0.0], [0.0, 0.0, 14.0]], "empty": ["B -1.25 3.61 0.00", "N 0.00 2.95 0.00", "B 2.50 -2.89 0.00", "N 2.55 -1.47 0.00", "B 2.53 1.46 0.01", "N 3.75 0.73 0.00", "B 1.25 3.61 0.00", "N 2.51 2.88 0.00", "B 3.75 -0.72 0.00", "N -3.75 0.73 0.00", "B -2.50 -2.89 0.00", "N -1.24 -3.61 0.00", "B -3.75 -0.72 0.00", "N -2.55 -1.47 -0.01", "B -2.53 1.46 0.00", "N -2.51 2.88 0.00", "B 0.00 -2.92 0.00", "N 1.24 -3.61 0.00", "H 0.00 -1.72 0.00", "H -1.68 -0.97 -0.01", "H -1.49 0.86 0.00", "H 0.00 1.94 0.00", "H 1.49 0.86 0.01", "H 1.68 -0.97 0.01"], "well_before_the_top": ["S 0.09 -0.34 2.68", "H 1.07 -1.07 2.13", "H -0.87 -1.15 2.21", "B -1.25 3.61 0.11", "N 0.00 2.94 0.17", "B 2.50 -2.89 -0.11", "N 2.55 -1.47 -0.13", "B 2.52 1.46 -0.05", "N 3.75 0.73 -0.04", "B 1.25 3.61 0.09", "N 2.50 2.88 0.04", "B 3.76 -0.72 -0.07", "N -3.75 0.73 0.01", "B -2.50 -2.89 -0.09", "N -1.25 -3.61 -0.13", "B -3.75 -0.72 -0.02", "N -2.55 -1.47 -0.07", "B -2.52 1.46 0.00", "N -2.50 2.88 0.08", "B 0.00 -2.92 -0.22", "N 1.25 -3.61 -0.14", "H 0.00 -1.74 -0.37", "H -1.68 -0.96 -0.13", "H -1.49 0.87 -0.08", "H 0.00 1.94 0.23", "H 1.49 0.87 -0.16", "H 1.68 -0.97 -0.20"], "top_of_the_path": ["S -0.35 0.27 -0.46", "H 0.38 -0.11 0.59", "H 0.32 1.42 -0.62", "B -1.26 3.62 0.35", "N -0.03 3.03 0.82", "B 2.50 -2.90 -0.18", "N 2.56 -1.47 -0.10", "B 2.61 1.47 0.84", "N 3.76 0.72 0.42", "B 1.26 3.65 0.69", "N 2.53 2.90 0.70", "B 3.75 -0.72 0.18", "N -3.75 0.73 -0.48", "B -2.53 -2.94 -0.65", "N -1.26 -3.67 -0.60", "B -3.78 -0.73 -0.60", "N -2.65 -1.55 -0.96", "B -2.60 1.61 -0.72", "N -2.47 2.87 0.01", "B 0.02 -3.04 -0.79", "N 1.26 -3.64 -0.37", "H 0.08 -1.98 -1.32", "H -1.82 -1.09 -1.31", "H -1.97 1.46 -1.73", "H -0.07 2.07 1.11", "H 1.70 0.89 1.35", "H 1.71 -0.96 -0.30"]}, "run_times": ["r²SCAN+rVV10 relaxations of the perfect sheet's unit in VASP, at eight lattice constants (2 atoms): 412 s on 8 vCPUs (AMD EPYC).", "r²SCAN+rVV10 relaxation in VASP, with any trials of other spin states, 8 runs (72 to 75 atoms): 176 to 2,161 s each on 16 vCPUs (AMD EPYC, Intel Xeon).", "r²SCAN+rVV10 relaxation in VASP, with any trials of other spin states (3 atoms): 152 s on 8 vCPUs (AMD EPYC).", "a search for resting places and paths, by the learned potential PET-MAD-S 1.6, 2 runs (75 atoms): 1,108 to 1,174 s each on 8 vCPUs (AMD EPYC, Intel Xeon).", "r²SCAN+rVV10 relaxation of one image across its path, in VASP, 38 runs (75 atoms): 208 to 1,287 s each on 16 vCPUs (AMD EPYC, Intel Xeon).", "r²SCAN+rVV10 search for a saddle in VASP, with the guest's vibrations and any trials of other spin states there, 2 runs (75 atoms): 1,405 to 2,511 s each on 16 vCPUs (AMD EPYC).", "single points in VASP, with any trials of other spin states, by r²SCAN+rVV10, rev-vdW-DF2, RPBE+D3(0), 3 runs (72 to 75 atoms): 350 to 670 s each on 16 vCPUs (AMD EPYC, Intel Xeon).", "single points in VASP, with any trials of other spin states, by r²SCAN+rVV10, HSE06+D3(BJ), 3 runs (72 to 75 atoms): 269 to 399 s each on 32 vCPUs (AMD EPYC).", "single points in VASP, with any trials of other spin states, by r²SCAN+rVV10 (72 atoms): 175 s on 16 vCPUs (AMD EPYC).", "the guest's vibrations by finite differences, in r²SCAN+rVV10, in VASP (3 atoms): 660 s on 8 vCPUs (AMD EPYC).", "single points in VASP, with any trials of other spin states, by r²SCAN+rVV10, rev-vdW-DF2, RPBE+D3(0) (3 atoms): 294 s on 8 vCPUs (AMD EPYC).", "single points in VASP, with any trials of other spin states, by r²SCAN+rVV10, HSE06+D3(BJ) (3 atoms): 123 s on 8 vCPUs (AMD EPYC).", "single points in VASP, with any trials of other spin states, by r²SCAN+rVV10 (3 atoms): 59 s on 8 vCPUs (AMD EPYC)."]}